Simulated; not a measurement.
{"reaction": "Mg(thd)2 → Mg(thd) + thd", "what": "Loss of thd from bis(2,2,6,6-tetramethyl-3,5-heptanedionato)magnesium as a radical, in the gas", "ligands": {"thd": "2,2,6,6-tetramethyl-3,5-heptanedionato"}, "about": "Each species is calculated as one uncharged molecule in vacuum, in its lowest form found, whatever its form in a real solid, liquid or vapour. Molecules are chosen to fill series, and some have never been made.", "series": ["Loss of thd from M(thd)2 as a radical, in the gas", "Loss of X from MgX2 as a radical, in the gas"], "method": {"program": "The DFT code, in Gaussian basis sets, with all electrons and scalar relativity (X2C).", "structures": "Shapes, conformers and spins were searched with the learned potential OrbMol-v2. The lowest few of each spin were then relaxed in PBE0-D3(BJ), which also gave the harmonic vibrations. That used x2c-TZVPPall on C and H, and the energies' basis on other atoms.", "energies": "Single points on those structures, each with a search for lower electronic states, in x2c-TZVPPall (quadruple zeta from K on) with added diffuse functions, and with no counterpoise correction. Open shells are unrestricted, and so is a singlet where that lowers it. Each species has the spin that is lowest in ωB97M-V, which is the main method. ωB97M(2) is a double hybrid.", "thermal_terms": "An ideal gas at 1 bar, of rigid rotors with PBE0-D3(BJ)'s unscaled harmonic vibrations. The entropy of modes under about 100 cm⁻¹ is damped by Grimme's formula. Only one conformer counts, so entropies and free energies of floppy molecules are rough. All the methods share these terms, and the spin–orbit shift.", "charges_and_bond_orders": "Intrinsic charges and spin populations come from the DFT code's own form of intrinsic atomic orbitals, and bond orders are Wiberg–Mayer indices in similar orbitals.", "spin_orbit_coupling": "Only degenerate radicals' first-order lowering is counted, from their PBE0 orbitals, or for a free atom from the DFT code's built-in PBE atom."}, "check_against_measurements": "This reaction counts as unchecked, as the check had too few cases like it. On 36 measured main-group bond enthalpies (nearly all to H, halogens or alkyls, and none of them to Ga or In), ωB97M-V is off by a mean of 10 kJ/mol (3.1%), and passes the marks that were set beforehand.", "check_of_the_search": "Of 139 random reactions that were searched again, with 2.5 times the effort and other random starts, 0 of 263 species and 2 of 32 saddles came out over 4 kJ/mol lower. The largest fall in a barrier was 41 kJ/mol (13%). The reaction enthalpies moved by a mean of 0.1 kJ/mol (0.04%). That leaves out 1 whose repeat hadn't ended.", "products_less_reactants": {"enthalpy_at_298_K_kJ_per_mol": {"ωB97M-V": 542.8, "PBE0-D3(BJ)": 519.1, "r²SCAN-D4": 521.4, "ωB97M(2)": 526.6}, "agreement": "The 4 values agree on its sign. They span 24 kJ/mol, or 4% of ωB97M-V's.", "its_parts_kJ_per_mol": {"ωB97M-V electronic energy": 554.0, "spin–orbit shift": 0.0, "PBE0-D3(BJ) zero-point energy": -12.5, "heating to 298 K": 1.2}, "PBE0-D3(BJ)_entropy_at_298_K_J_per_mol_K": 236, "ωB97M-V_Gibbs_energy_at_1_bar_kJ_per_mol": {"298 K": 473, "500 K": 422, "700 K": 372}, "D3(BJ)_dispersion's_part_of_PBE0's_value_kJ_per_mol": 12.5}, "the_broken_bond_in_PBE0-D3(BJ)": {"ligand": "thd", "binds": "by 2 of its 2 possible donor atoms", "distances_Å": {"Mg–O": [1.936, 1.936]}, "sum_of_those_bonds'_orders": 0.32, "ligand's_intrinsic_charge_e": -0.83, "ligand's_Bader_charge_e": -0.89, "electronic_energy_to_part_the_unrelaxed_fragments_kJ_per_mol": 574, "their_relaxation_afterwards_kJ_per_mol": {"the rest": 0, "the ligand": -44}}, "ceilings_on_the_rate": {"method": "A rough ceiling, as no path was searched: the equilibrium constant, times the rate at which the two products would rejoin if every collision of hard spheres 5 Å across did so, and at most kT/h. A barrier to rejoining, a change of spin or the need to line up makes the real rate lower, perhaps by powers of ten. It's the forward rate alone, in the high-pressure limit, so a small molecule at a reactor's pressure can be far slower, and a surface far faster. The rates aren't checked against measurements, and an error of 10 kJ/mol changes one 8-fold at 300 °C. The methods share their entropies, whose error can be tenfold too, and isn't in the spread.", "200 °C": {"log10_of_the_rate_per_s": {"ωB97M-V": -37.8, "PBE0-D3(BJ)": -35.1, "r²SCAN-D4": -35.4, "ωB97M(2)": -36.0}, "spread_across_methods_in_powers_of_ten": 2.6, "in_ωB97M-V": {"set_by": "the products' parting", "ΔH_kJ_per_mol": 542, "log10_of_the_prefactor_of_exp(−ΔH/RT)_per_s": 22.0}}, "300 °C": {"log10_of_the_rate_per_s": {"ωB97M-V": -27.3, "PBE0-D3(BJ)": -25.1, "r²SCAN-D4": -25.3, "ωB97M(2)": -25.8}, "spread_across_methods_in_powers_of_ten": 2.2, "in_ωB97M-V": {"set_by": "the products' parting", "ΔH_kJ_per_mol": 541, "log10_of_the_prefactor_of_exp(−ΔH/RT)_per_s": 22.0}}, "400 °C": {"log10_of_the_rate_per_s": {"ωB97M-V": -19.9, "PBE0-D3(BJ)": -18.0, "r²SCAN-D4": -18.2, "ωB97M(2)": -18.6}, "spread_across_methods_in_powers_of_ten": 1.8, "in_ωB97M-V": {"set_by": "the products' parting", "ΔH_kJ_per_mol": 539, "log10_of_the_prefactor_of_exp(−ΔH/RT)_per_s": 22.0}}}, "species": [{"species": "Mg(thd)2", "name": "bis(2,2,6,6-tetramethyl-3,5-heptanedionato)magnesium", "formula": "C22H38MgO4", "spin": "singlet", "starts_relaxed": {"by the learned potential": 72, "by DFT, until clearly higher": 2}, "in_PBE0-D3(BJ)": {"bonds_to_the_centre": [{"ligand": "thd", "count": 2, "binds": "by 2 of its 2 possible donor atoms", "distances_Å": {"Mg–O": [1.936, 1.936]}, "sum_of_those_bonds'_orders": 0.32, "ligand's_intrinsic_charge_e": -0.83}], "angles_degrees": {"O–Mg–O": [92, 119]}, "centre's_charge_e": {"intrinsic": 1.66, "Bader": 1.77}, "dipole_moment_D": 0.0, "highest_filled_level_eV": -6.61, "orbital_gap_eV": 5.38, "zero_point_energy_kJ_per_mol": 1485.6, "entropy_at_298_K_J_per_mol_K": 810, "strongest_harmonic_infrared_bands_[cm⁻¹,km/mol]": [[1496, 1006], [1566, 1057], [1633, 1099], [3046, 290], [3120, 314]], "atoms_Å": "Mg 0.000 0.000 0.000; C -1.667 0.379 5.167; C -1.761 0.935 3.753; C -1.325 2.403 3.757; C -3.209 0.835 3.265; C -0.885 0.202 2.737; O -0.952 0.652 1.555; C -0.086 -0.881 3.127; C 0.747 -1.613 2.270; C 1.580 -2.781 2.797; C 1.409 -3.042 4.287; C 1.164 -4.029 2.014; C 3.050 -2.464 2.505; O 0.880 -1.382 1.032; H -2.320 0.957 5.825; H -1.988 -0.663 5.217; H -0.653 0.448 5.565; H -0.296 2.506 4.107; H -1.392 2.826 2.755; H -1.970 2.978 4.425; H -3.304 1.234 2.256; H -3.863 1.402 3.930; H -3.549 -0.203 3.258; H -0.114 -1.172 4.161; H 0.378 -3.294 4.540; H 1.714 -2.183 4.888; H 2.036 -3.888 4.579; H 1.781 -4.878 2.315; H 0.119 -4.284 2.208; H 1.285 -3.870 0.943; H 3.200 -2.281 1.441; H 3.677 -3.304 2.808; H 3.377 -1.580 3.056; C -1.597 -2.188 -3.784; C -1.821 -0.673 -3.780; C -3.248 -0.371 -3.311; C -1.631 -0.133 -5.191; C -0.866 -0.072 -2.750; O -1.011 -0.511 -1.571; C 0.085 0.886 -3.125; C 1.002 1.491 -2.256; C 2.001 2.529 -2.767; C 1.888 2.814 -4.258; C 1.757 3.822 -1.985; C 3.405 2.003 -2.457; O 1.083 1.242 -1.016; H -1.736 -2.600 -2.785; H -0.587 -2.433 -4.121; H -2.306 -2.665 -4.463; H -3.439 0.704 -3.305; H -3.966 -0.839 -3.987; H -3.412 -0.756 -2.305; H -2.350 -0.612 -5.860; H -1.801 0.944 -5.240; H -0.632 -0.344 -5.576; H 0.113 1.180 -4.159; H 2.633 3.562 -4.539; H 2.075 1.922 -4.859; H 0.906 3.211 -4.524; H 2.494 4.574 -2.275; H 0.763 4.224 -2.191; H 1.841 3.645 -0.913; H 3.610 1.082 -3.008; H 3.514 1.799 -1.393; H 4.151 2.746 -2.750"}}, {"species": "Mg(thd)", "name": "(2,2,6,6-tetramethyl-3,5-heptanedionato)magnesium", "formula": "C11H19MgO2", "spin": "doublet", "⟨S²⟩_in_ωB97M-V": 0.75, "starts_relaxed": {"by the learned potential": 36, "by DFT, until clearly higher": 2}, "in_PBE0-D3(BJ)": {"bonds_to_the_centre": [{"ligand": "thd", "count": 1, "binds": "by 2 of its 2 possible donor atoms", "distances_Å": {"Mg–O": [1.95, 1.95]}, "sum_of_those_bonds'_orders": 0.27, "ligand's_intrinsic_charge_e": -0.91}], "angles_degrees": {"O–Mg–O": [91]}, "centre's_charge_e": {"intrinsic": 0.91, "Bader": 0.94}, "centre's_intrinsic_spin_population": 0.9, "dipole_moment_D": 2.68, "highest_filled_level_eV": -4.39, "orbital_gap_eV": 3.03, "zero_point_energy_kJ_per_mol": 742.4, "entropy_at_298_K_J_per_mol_K": 524, "strongest_harmonic_infrared_bands_[cm⁻¹,km/mol]": [[1460, 307], [1567, 575], [1633, 485], [3047, 138], [3122, 199]], "atoms_Å": "Mg 0.000 0.000 0.000; C 2.500 -3.060 -2.486; C 1.037 -2.934 -2.922; C 0.218 -4.062 -2.287; C 0.954 -3.045 -4.438; C 0.506 -1.615 -2.367; O 0.568 -1.504 -1.104; C -0.003 -0.628 -3.220; C -0.510 0.607 -2.800; C -1.043 1.621 -3.809; C -0.223 2.904 -3.649; C -0.966 1.153 -5.256; C -2.504 1.904 -3.448; O -0.567 0.980 -1.588; H 2.901 -4.022 -2.812; H 2.586 -2.996 -1.402; H 3.111 -2.270 -2.929; H -0.831 -4.000 -2.585; H 0.271 -4.012 -1.200; H 0.607 -5.029 -2.613; H 1.542 -2.271 -4.936; H -0.076 -2.982 -4.795; H 1.352 -4.013 -4.751; H -0.004 -0.834 -4.275; H 0.826 2.734 -3.906; H -0.613 3.678 -4.313; H -0.271 3.268 -2.623; H -1.365 1.932 -5.908; H 0.063 0.959 -5.566; H -1.555 0.249 -5.423; H -2.907 2.672 -4.111; H -3.116 1.006 -3.558; H -2.586 2.253 -2.419"}}, {"species": "thd", "name": "the neutral radical of the 2,2,6,6-tetramethyl-3,5-heptanedionato ligand", "formula": "C11H19O2", "smiles": "CC(C)(C)C(=O)C=C([O])C(C)(C)C", "spin": "doublet", "⟨S²⟩_in_ωB97M-V": 0.768}], "run_times": ["search over shapes, conformers and spins, with the learned potential OrbMol-v2, 3 runs (32 to 65 atoms): 176 to 1,086 s each on 4 vCPUs (AMD EPYC).", "PBE0-D3(BJ) relaxations and vibrations, in the DFT code (65 atoms): 1,349 s on 32 vCPUs (Intel Xeon).", "single points in four functionals, with PBE0's charges and bond orders, in the DFT code (65 atoms): 654 s on 32 vCPUs (Intel Xeon).", "PBE0-D3(BJ) relaxations and vibrations, in the DFT code, 2 runs (32 to 33 atoms): 229 to 444 s each on 16 vCPUs (AMD EPYC).", "single points in four functionals, with PBE0's charges and bond orders, in the DFT code, 2 runs (32 to 33 atoms): 104 to 176 s each on 16 vCPUs (AMD EPYC).", "PBE0-D3(BJ) single points of the two unrelaxed fragments, in the DFT code (32 atoms): 45 s on 16 vCPUs (AMD EPYC)."]}